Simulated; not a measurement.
{"formula": "BaRh2GeAs", "space_group": "I4mm", "property": "electric field gradients and quadrupole couplings", "method": {"name": "r²SCAN", "program": "dft", "known_error": "In our tests on 74 crystals, 83 quadrupole couplings of various elements lay typically 10% from the measured ones, and within 25% four times in five, though small ones can be far off."}, "notes": ["The gradients are for atoms at rest. Vzz is the tensor's principal value of largest size. A coupling is the size of eQVzz/h, for the isotope's tabulated quadrupole moment Q (Stone, IAEA, INDC(NDS)-0833, 2021)."], "caution": "Some of these results are doubtful; see the notes after them.", "values": {"sites": {"Ba": {"Vzz_1e21_V_per_m2": -9.81, "asymmetry": 0.0, "isotope": "137Ba", "quadrupole_coupling_size_MHz": 56.0, "highest_NQR_line_MHz": 28.0}, "Rh": {"Vzz_1e21_V_per_m2": 0.99, "asymmetry": 0.38}, "Ge": {"Vzz_1e21_V_per_m2": -1.01, "asymmetry": 0.0, "isotope": "73Ge", "quadrupole_coupling_size_MHz": 4.76, "highest_NQR_line_MHz": 0.794}, "As": {"Vzz_1e21_V_per_m2": -2.98, "asymmetry": 0.0, "Vzz_axis": "along c", "isotope": "75As", "quadrupole_coupling_size_MHz": 22.4, "highest_NQR_line_MHz": 11.2}}}, "structure": {"cell": {"a": 4.093, "c": 12.914}, "sites": [["Ba", "2a", 0, 0, 0], ["Rh", "4b", 0, 0.5, 0.2463], ["Ge", "2a", 0, 0, 0.3491], ["As", "2a", 0, 0, 0.6451]], "relaxed_in": "r²SCAN", "starting_structure": "a calculated one from the Open Quantum Materials Database"}, "ground_state": {"method": "r²SCAN", "program": "dft", "energy_above_hull_meV_per_atom": 0, "magnetic_order": "none"}, "notes_on_the_results": {"notes": ["By Löwdin's projections, As's p orbital along the axis of Vzz holds 1.22 electrons, and the two across it 1.18 each on average. These counts move charge from anions to cations, so they compare only between sites with like neighbours, and to about 0.03 electron. In our tests an imbalance of under 0.2 electron followed the gradient poorly.", "At Ba, Rh and Ge, a coarser mesh of k-points may change the gradient by up to a quarter, or by 0.04 × 10²¹ V/m² where it is small."]}, "run_times": {"this_property": ["r²SCAN single point with electric field gradients, 2 runs (5 atoms): 31 s (1,728 k-points) and 60 s (4,000 k-points) on 4 vCPUs (AMD EPYC).", "r²SCAN single point (5 atoms, 800 k-points): 23 s on 4 vCPUs (AMD EPYC).", "Together these used 7.6 vCPU-minutes."]}}